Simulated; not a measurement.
{"formula": "K6ZnS4", "space_group": "P6_3mc", "property": "Bader charges", "method": {"name": "r²SCAN+rVV10, with Bader's analysis of the density", "program": "our DFT code", "known_error": "In our tests on over 100 crystals, our DFT code's and VASP's mean charges of an element differed by 0.01 e in the median, and by about 0.3 e at most, in perchlorates, where our DFT code's match a calculation with all the electrons."}, "notes": ["A Bader charge is not an oxidation state: in a salt it's usually smaller, and in an alloy it also counts how the atoms share the space.", "Our own script averages the atoms' charges, and gives any maximum of the density on a bond between two like atoms of a non-metal or metalloid to those atoms.", "The remaining notes are on the crystal's structure and ground state.", "The gap in r²SCAN+rVV10 is typically 20 to 30% too narrow, by our tests."], "structure": {"cell": {"a": 9.741, "c": 7.548}, "sites": [["K", "6c", 0.1471, 0.8529, 0], ["K", "6c", 0.4731, 0.5269, 0.3189], ["Zn", "2b", "1/3", "2/3", 0.7032], ["S", "2b", "1/3", "2/3", 0.0221], ["S", "6c", 0.1977, 0.8023, 0.6048]], "relaxed_in": "r²SCAN+rVV10", "starting_structure": "a calculated one from the Materials Project"}, "values": {"mean_charges_e": {"K": 0.78, "Zn": 0.87, "S": -1.39}, "mean_basin_volumes_Å3": {"K": 21.9, "Zn": 13.5, "S": 38.6}}, "ground_state": {"method": "r²SCAN+rVV10", "program": "our DFT code", "energy_above_hull_meV_per_atom": 0, "magnetic_order": "none"}, "notes_on_the_results": {"notes": ["The basins leave out 3% of the cell, where the density is under 0.001 electrons per bohr³."]}, "run_times": {"this_property": ["Our DFT code, r²SCAN+rVV10 single point with Bader charges (22 atoms, 80 k-points): 8 s on 16 vCPUs (AMD EPYC)."]}}